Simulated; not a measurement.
{"formula": "Sr2LaRhO6", "space_group": "P2_1/c", "property": "magnetic moments under pressure", "method": {"name": "r²SCAN, from cells of slightly less and more volume with the shape and atoms relaxed, at 0 K", "program": "dft", "known_error": "In our tests of r²SCAN on three strongly magnetic metals, the net moment's fall with pressure was within 12% of the measured one in two of them, but three times too small in YFe₂, and in 29 crystals whose d ln m/d ln V was 1 or more, another meta-GGA found no magnetic order in half, and typically differed by a factor of two in the rest."}, "notes": ["The remaining notes are on the crystal's structure and ground state.", "Without a U, r²SCAN can turn an insulating oxide or halide with moments into a metal.", "r²SCAN can give a metal moments that are too large, or that the real one lacks, and can choose the wrong order."], "caution": "Some of these results are doubtful; see the notes after them.", "structure": {"cell": {"a": 5.871, "b": 5.978, "c": 10.086, "beta": 124.35}, "sites": [["Sr", "4e", 0.2674, 0.0465, 0.7521], ["La", "2a", 0, 0, 0], ["Rh", "2d", 0.5, 0, 0.5], ["O", "4e", 0.1845, 0.0287, 0.2765], ["O", "4e", 0.2812, 0.6898, 0.0471], ["O", "4e", 0.3694, 0.2314, 0.0531]], "relaxed_in": "r²SCAN", "starting_structure": "a calculated one from the Alexandria database"}, "values": {"log_moment_slope_with_log_volume": null, "hydrostatic_bulk_modulus_GPa": null}, "ground_state": {"method": "r²SCAN", "program": "dft", "energy_above_hull_meV_per_atom": 47, "magnetic_order": "ferromagnetic"}, "notes_on_the_results": {"notes": ["Under pressure the cell's shape doesn't follow smoothly, so the numbers that follow may be far off, and don't count as results. With 2% less and more volume (steps of 0.02 in ln V), and the shape and atoms relaxed, in the same magnetic order, the pressure changes by +2.75 and −2.49 GPa, which is a bulk modulus of 131 GPa. Each 1% of volume changes a by 0.40%, b by 0.33% and c by 0.26%, and the angles too. The integral of the spin density's size, which is 0.21 μB per atom, changes by −0.16% when squeezed and by +0.18% when stretched, so d ln m/d ln V is 0.08. The net moment doesn't change.", "The remaining notes are on the crystal's structure and ground state.", "The ground state leaves out spin–orbit coupling, which is strong on Rh, and can change or remove the moments, and with them the order and any gap."]}, "run_times": {"this_property": ["r²SCAN relaxation in a fixed cell, 9 runs (20 atoms, 300 k-points, spin-polarised): from 79 s (4 steps) to 2.6 min (9 steps) on 16 vCPUs (AMD EPYC), summing to 19 min."]}}